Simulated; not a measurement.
{"defect": "Si in place of Al", "place": "1.2 Å into the amorphous Al₂O₃ from interface 2, amorphous In₃GaZn₂O₈ over amorphous Al₂O₃", "stack": "amorphous Al₂O₃ on amorphous In₃GaZn₂O₈", "series": ["Si on the Al site of amorphous Al₂O₃ in a stack of amorphous Al₂O₃ on amorphous In₃GaZn₂O₈, by its depth at interface 2, amorphous In₃GaZn₂O₈ over amorphous Al₂O₃"], "model": "The clean cell has 270 atoms and is 11.0 × 11.0 Å in the plane. It repeats 15 Å of amorphous In₃GaZn₂O₈ and 12 Å of amorphous Al₂O₃, with no vacuum. The periodic stack has 15 Å of amorphous In₃GaZn₂O₈ and 12 Å of amorphous Al₂O₃, with two abrupt interfaces and no hydrogen. Both glasses were melted and quenched together, with walls to keep their cations from mixing, on the learned potential NEP89, and then annealed on the learned potential PET-MAD, while a restraint kept the layers from polarising along the normal. This one was chosen from 8 that r²SCAN relaxed, by their energies, gaps, built-in fields and odd coordinations. It was quenched as InGaZnO₄, and In then replaced half of the Ga, evenly in depth and on the sites with more neighbours. r²SCAN aged it by keeping whichever of 882 local disturbances lowered it, and relaxed its atoms and its period at a fixed area. The glass rearranged on that replacement, with atoms moving by up to 2.1 Å, so a site may have other neighbours than in the InGaZnO₄ stack. It is one model of many possible local structures.", "method": "Plane-wave PAW DFT in our DFT code, with waves that fade out about a cutoff of 510 eV and end at 561, the one k-point (¼, ¼, ¼) and 0.01 eV of Gaussian smearing. The meta-GGA r²SCAN and the screened hybrid HSE06 each relaxed all the atoms, at a fixed lattice. The learned potential PET-MAD, which knows no charge, relaxed 48 starts near this site and proposed 16 forms. Rough neutral single points, and then the relaxed states' orbitals, suggested which charges could be stable with the Fermi level between about -0.5 and 3.9 eV on HSE06's scale below. No charge past ±4 was tried, nor past ±2 in a cell that differs from the clean one only by an O atom or an added H. r²SCAN relaxed the likeliest forms, and some that were built by rule, with the charge +3, +2, +1 or 0. In each charge that it held, it also relaxed any new form among the lowest two that another learned potential found from those forms and 32 or more distortions. That search had two rounds, whose starts and forms are counted together, repeats included. The second had more and other distortions, and handed up to twice as many forms to r²SCAN. HSE06 relaxed the lowest of them and further starts, with the charge +1 or 0. Each charge's lowest state was then solved again, in every functional, with a free spin and a search for lower electronic states. A charge counts only if it stays at the defect. Its periodic images are removed by this study's own solution of Komsa and Pasquarello's model, with a Gaussian charge and a fitted dipole between layers of calculated permittivity, lined up at the far atoms. As a check, HSE06 relaxed each state again in a cell of twice the area, without that search. A layer's band edges are calculated apart, in the same functional on a k-mesh, and lined up by the potential at its inner atoms. They are the bulk material's, and lack a thin layer's confinement, though a monolayer's are those of the lone sheet. A crystal's have r²SCAN's shift from spin–orbit coupling, which nothing else has, and a glass's lie in the tails of its bands. No energy has vibrations or temperature.", "known_errors": "Against 10 measured levels of dangling bonds at Si and SiC under SiO₂, HSE06 was 0.58 eV off on average (28% of the gap). That failed our check, as it did no better between like cases than predicting no change. On Si its +1/0 levels were on average 0.31 eV too low (28%), and its 0/−1 levels 0.13 eV too high (12%). On SiC those of a C adatom over a second-layer C, which may not be the measured centre, were 2.01 eV too high (62%). Against 46 measured levels of main-group defects in bulk crystals, placed in the middle of such stacks' channels, HSE06 gave a value for 43, and was 0.13 eV off on average (7% of the gap). That missed our marks, but beat predicting no change between like cases. Against 24 measured levels of transition metals placed likewise, HSE06 was 0.18 eV off on average (13% of the gap). That passed our check. Against 9 measured levels in insulators, which are less surely assigned, HSE06 gave a value for 7, and was 0.54 eV off on average (8% of the insulator's calculated gap), mostly too low. That missed our marks, but beat predicting no change between like cases. Against 36 measured valence offsets at insulators, HSE06 was 0.73 eV off on average (36% of their size), mostly too low. That missed our marks, but beat predicting no change between like cases. HSE06's isotropic hyperfine couplings were a median of 22% from 9 measured ones. That missed our marks, but beat predicting no change between like cases. A 4×4 k-mesh moved r²SCAN's formation energies of seven defects by up to 0.03 eV (about 1%) in a stack on Si that is 12 Å wide, and a Si vacancy's by 0.18 eV (about 5%) in one of 11 Å. The search for forms had one round unless the method says two, and it can miss a lower one, above all in a glass. After one round, a harder search put some charge over 0.1 eV lower in r²SCAN in 18 of 70 random defects, by 0.55 eV on average (19% of those formation energies) and up to 1.3. After two, a third round did so in 8 of 50 others, by 0.47 eV on average (23% of those formation energies) and up to 1.0. A state with fewer than two unpaired electrons had our DFT code's light search for lower electronic states, and its standard one lowered none of 180 such states. In 139 defects, VASP's r²SCAN levels on the same structures differed by 0.02 eV on average (0.8% of the first layer's HSE06 gap).", "notes": ["None of the other charges that were tried gave HSE06 a deep level in that range. This cell can't show a shallow level.", "The defect may have further levels in its own layer's wider gap, since a charge whose orbital lies in the bands of amorphous In₃GaZn₂O₈ can't be kept on it here."], "conventions": "Edges, levels and orbitals count from each functional's own valence edge of amorphous In₃GaZn₂O₈, where that layer comes nearest to the defect. A formation energy has the Fermi level there, and exchanges atoms with Si and fcc Al. A solid element has its r²SCAN structure, a dense k-mesh, and no spin unless it's Cr, Mn, Fe, Co or Ni. A hybrid's energy for a metal is a doubtful zero, as the program often warned there of an unstable state, and its search lowered Co and Ni by 0.1 to 0.3 eV an atom. Atoms keep their numbers in the clean stack. The near atoms' places count from the defect's centre, with z across the layers. Each is at its periodic image nearest that, so a bond may cross the cell's edge. An IAO charge is an atom's charge in our DFT code's intrinsic atomic orbitals.", "the_site_in_the_clean_stack_in_HSE06": {"atoms": [{"atom": "Al170", "bonds_angstrom": ["O 1.739", "O 1.764", "O 1.797", "O 1.832"], "bond_angles_degrees": [94.7, 97.5, 98.3, 106.5, 121.0, 141.1], "iao_charge": 1.31}]}, "band_edges_eV": {"HSE06": {"amorphous In₃GaZn₂O₈": {"valence": 0.0, "conduction": 2.26}, "amorphous Al₂O₃": {"valence": -0.45, "conduction": 4.99}}, "HISS": {"amorphous In₃GaZn₂O₈": {"valence": 0.0, "conduction": 3.19}, "amorphous Al₂O₃": {"valence": -0.54, "conduction": 5.96}}, "TASK": {"amorphous In₃GaZn₂O₈": {"valence": 0.0, "conduction": 2.07}, "amorphous Al₂O₃": {"valence": -0.58, "conduction": 5.54}}, "r²SCAN": {"amorphous In₃GaZn₂O₈": {"valence": 0.0, "conduction": 1.18}, "amorphous Al₂O₃": {"valence": -0.45, "conduction": 3.92}}}, "lowest held charges as the Fermi level rises through the gap of amorphous In₃GaZn₂O₈": {"HSE06": ["+1"], "HISS": ["+1"], "TASK": ["+1"], "r²SCAN": ["+1"]}, "charge_states": [{"charge": "+1", "formation_energy_eV": {"HSE06": -2.04, "HISS": -2.55, "r²SCAN": -1.06}, "in_HSE06": {"net_spin_moment_mu_B": 0, "atoms": [{"atom": "Si271", "bonds_angstrom": {"O269": 1.598, "O69": 1.628, "O97": 1.658, "O252": 1.661}, "bond_angles_degrees": [100.7, 101.8, 101.9, 109.4, 118.4, 125.7], "iao_charge": 1.74}, {"atom": "O97", "bonds_angstrom": {"Si271": 1.658, "Al165": 1.865, "In9": 2.209}, "bond_angles_degrees": [113.5, 115.2, 129.4], "iao_charge": -0.86, "iao_charge_in_the_clean_stack": -0.86}, {"atom": "Al187", "bonds_angstrom": {"O99": 1.765, "O92": 1.766, "O251": 1.795, "O249": 1.864}, "bond_angles_degrees": [94.2, 97.1, 106.9, 112.0, 116.1, 123.7], "iao_charge": 1.34, "iao_charge_in_the_clean_stack": 1.33}, {"atom": "Al162", "bonds_angstrom": {"O222": 1.771, "O207": 1.828, "O123": 1.832, "O212": 1.874}, "bond_angles_degrees": [82.1, 82.9, 109.7, 120.9, 120.9, 141.1], "iao_charge": 1.35, "iao_charge_in_the_clean_stack": 1.33}, {"atom": "O269", "bonds_angstrom": {"Si271": 1.598, "Al144": 1.732}, "bond_angles_degrees": [149.3], "iao_charge": -0.9, "iao_charge_in_the_clean_stack": -0.91}], "new_bonds_angstrom": {"O69–Si271": 1.63, "O97–Si271": 1.66, "O134–Al171": 2.15, "O252–Si271": 1.66, "O269–Si271": 1.6}, "broken_bonds_angstrom": {"O97–Al187": 2.76, "Al162–O269": 2.5}, "largest_move_of_a_host_atom_angstrom": {"within 5 Å": 0.38, "beyond": 0.27}, "included_correction_for_periodic_images_eV": 0.07, "near_atoms_angstrom": {"Si271": [0.0, 0.0, 0.0], "O269": [0.52, 0.11, -1.51], "O69": [0.81, 1.06, 0.93], "O97": [-1.64, -0.02, -0.24], "O252": [0.24, -1.43, 0.81], "Al165": [-2.2, 0.51, -1.94], "O222": [-1.32, 2.3, -1.37], "Zn51": [-0.01, -1.3, 2.87], "In27": [2.56, 0.03, 1.93], "Al144": [1.28, -0.62, -2.88], "Al155": [0.42, -3.17, 0.34], "In9": [-2.8, -0.19, 1.63], "O93": [-1.88, 1.47, 2.34], "Al162": [-0.09, 2.26, -2.64], "In26": [-0.03, 2.29, 2.68], "O235": [2.7, -1.29, -1.98], "O198": [0.98, 0.29, 3.45], "O212": [-1.2, 0.94, -3.36], "O99": [-1.28, -3.47, -0.43], "Al187": [-2.73, -2.51, -0.74], "O123": [1.68, 2.58, -2.24], "O251": [-2.91, -1.39, -2.13], "O92": [-3.6, -1.93, 0.69], "O207": [0.05, 3.91, -3.41], "O249": [-4.04, -3.69, -1.34]}}, "change of HSE06's formation energy in a cell of twice the area, eV": 0.0, "higher_forms_without_the_electronic_search": {"r²SCAN": [{"eV_higher": 0.29, "net_spin_moment_mu_B": 0, "new_bonds_angstrom": {"In27–O252": 2.26, "O69–Si271": 1.6, "O97–Si271": 1.67, "O134–Al171": 2.11, "Al162–O239": 2.1, "O222–Si271": 1.69, "O269–Si271": 1.61}, "broken_bonds_angstrom": {"O97–Al187": 3.04, "Al165–O222": 2.96}}, {"eV_higher": 0.52, "net_spin_moment_mu_B": 0, "new_bonds_angstrom": {"Zn48–O67": 2.16, "O69–Si271": 1.73, "O93–Si271": 1.75, "O97–Si271": 1.85, "O252–Si271": 1.72, "O269–Si271": 1.7}, "broken_bonds_angstrom": {"Zn48–O93": 3.4, "O89–Al143": 2.54}}, {"eV_higher": 0.57, "net_spin_moment_mu_B": 0, "new_bonds_angstrom": {"In27–O252": 2.3, "In34–O256": 2.5, "Zn48–O67": 2.21, "O69–Si271": 1.69, "O93–Si271": 1.79, "O97–Si271": 1.76, "O222–Si271": 1.74, "O269–Si271": 1.75}, "broken_bonds_angstrom": {"Zn48–O93": 3.22, "O97–Al187": 2.77, "Al165–O222": 2.95}}]}}], "to_add_to_HSE06's_formation_energies_eV": {"with Al from amorphous Al₂O₃ that is in equilibrium with the element O": -7.49}, "charges_tried_and_not_held": {"HSE06": {"0": "an electron lay in the stack's own empty states, wholly or in part"}, "r²SCAN": {"+3": "a hole lay in the stack's own filled states, wholly or in part", "+2": "the charge or a change of bonds went elsewhere in the stack", "0": "an electron lay in the stack's own empty states, wholly or in part"}}, "agreement_of_the_functionals": {"formation_energies_of_one_sign": "1 of 1"}, "run_times": ["r²SCAN relaxation in our DFT code (270 atoms): 64 s on 16 vCPUs (AMD EPYC).", "search of the defect's forms with the learned potential PET-MAD, 2 runs (270 atoms): 305 to 441 s each on 16 vCPUs (AMD EPYC).", "r²SCAN single point with a search for lower states in our DFT code (270 atoms): 129 s on 16 vCPUs (AMD EPYC).", "r²SCAN rough single points on the proposed forms in our DFT code, 2 runs (270 atoms): 155 to 162 s each on 16 vCPUs (AMD EPYC 9755, Intel Xeon 6975P-C).", "r²SCAN relaxation in our DFT code, 13 runs (270 atoms): 12 to 37 s each on one H100.", "relaxations with a learned potential, and not DFT, 2 runs (270 atoms): 8 to 14 s each on one shared H100.", "r²SCAN single point with a search for lower states in our DFT code (270 atoms): 13 s on one H100.", "HSE06 relaxation in our DFT code, 2 runs (270 to 540 atoms): 25 to 32 s each on one H200.", "HSE06 single point with a search for lower states in our DFT code (270 atoms): 598 s on 32 vCPUs (AMD EPYC).", "HSE06 relaxation in our DFT code, 3 runs (270 to 540 atoms): 20 to 45 s each on one H100.", "HSE06 single point with a search for lower states in our DFT code (270 atoms): 38 s on one H100.", "HISS single point with a search for lower states in our DFT code (270 atoms): 52 s on one H100.", "HISS single point with a search for lower states in our DFT code (270 atoms): 909 s on 32 vCPUs (Intel Xeon).", "TASK single point with a search for lower states in our DFT code (270 atoms): 13 s on one H100.", "TASK single point with a search for lower states in our DFT code (270 atoms): 136 s on 16 vCPUs (AMD EPYC)."]}